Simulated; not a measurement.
{"formula": "Nb5In", "space_group": "Cmmm", "property": "electric field gradients and quadrupole couplings", "method": {"name": "r²SCAN", "program": "dft", "known_error": "In our tests on 74 crystals, 83 quadrupole couplings of various elements lay typically 10% from the measured ones, and within 25% four times in five, though small ones can be far off."}, "notes": ["The gradients are for atoms at rest. Vzz is the tensor's principal value of largest size. A coupling is the size of eQVzz/h, for the isotope's tabulated quadrupole moment Q (Stone, IAEA, INDC(NDS)-0833, 2021). A site's number counts its element's sites in the structure's order.", "Spin–orbit coupling is left out, which can move the gradients at and beside In. In our tests it moved some heavy elements' by next to nothing, and Bi's in Bi₂Se₃ by over half."], "caution": "Some of these results are doubtful; see the notes after them.", "structure": {"cell": {"a": 4.664, "b": 13.725, "c": 3.465}, "sites": [["Nb", "2a", 0, 0, 0], ["Nb", "4i", 0, 0.3234, 0], ["Nb", "4j", 0, 0.1615, 0.5], ["In", "2c", 0.5, 0, 0.5]], "relaxed_in": "r²SCAN", "starting_structure": "a guess, made by putting other elements into a known structure and scaling its cell"}, "values": {"sites": {"Nb1": {"Vzz_1e21_V_per_m2": 5.06, "asymmetry": 0.22, "isotope": "93Nb", "quadrupole_coupling_size_MHz": 39.2, "highest_NQR_line_MHz": 6.5}, "Nb2": {"Vzz_1e21_V_per_m2": -4.24, "asymmetry": 0.22, "isotope": "93Nb", "quadrupole_coupling_size_MHz": 32.8, "highest_NQR_line_MHz": 5.45}, "Nb3": {"Vzz_1e21_V_per_m2": -4.38, "asymmetry": 0.37, "isotope": "93Nb", "quadrupole_coupling_size_MHz": 33.9, "highest_NQR_line_MHz": 5.59}, "In": {"Vzz_1e21_V_per_m2": -5.53, "asymmetry": 0.8, "Vzz_axis": "along a", "isotope": "115In", "quadrupole_coupling_size_MHz": 103, "highest_NQR_line_MHz": 16.3}}}, "ground_state": {"method": "r²SCAN", "program": "dft", "energy_above_hull_meV_per_atom": 8, "magnetic_order": "none"}, "notes_on_the_results": {"notes": ["By Löwdin's projections, In's p orbital along the axis of Vzz holds 0.89 electrons, and the two across it 0.82 each on average. These counts move charge from anions to cations, so they compare only between sites with like neighbours, and to about 0.03 electron. In our tests an imbalance of under 0.2 electron followed the gradient poorly.", "At Nb1, Nb2 and Nb3, a coarser mesh of k-points may change the gradient by up to a quarter, or by 0.04 × 10²¹ V/m² where it is small.", "Where the asymmetry is near 1, Vzz's sign and axis say little."]}, "run_times": {"this_property": ["r²SCAN single point with electric field gradients (6 atoms, 3,600 k-points): 11 s on 16 vCPUs (Intel Xeon).", "r²SCAN single point with electric field gradients (6 atoms, 1,728 k-points): 48 s on 4 vCPUs (Intel Xeon).", "r²SCAN single point (6 atoms, 768 k-points): 27 s on 4 vCPUs (Intel Xeon).", "Together these used 7.9 vCPU-minutes."]}}